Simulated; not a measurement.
{"material": "amorphous Zr₀.₆Dy₀.₄O₁.₅₄N₀.₁₇ on Ge", "family": "amorphous insulators on silicon, germanium and other cubic channels", "design": {"channel": "Ge", "host": "Zr", "guest": "Dy", "share": 0.4, "nitrogen": 0.1}, "what": "one cell of amorphous Zr₀.₆Dy₀.₄O₁.₅₄N₀.₁₇", "formula": "Dy14Zr21N6O54", "method": "Quenched from the melt with the learned potential PET-MAD, which also gave the vibrations, and relaxed with its cell in r²SCAN (our DFT code). The gap with vibrations is from one snapshot, so its difference from the gap at rest is noisy. A gap is at Γ. It passes over one filled level for every 20 anions, and up to as many empty ones that are spread over fewer than ten atoms. The optical permittivity is from r²SCAN in VASP.", "check_against_measurements": {"summary": "This method failed its check, against internal photoemission from one group on 12 channels and photoemission from seven groups on silicon. Between channels, a change in the insulator's conduction edge over the channel's valence edge was 0.68 eV off (root mean square), where 0.5 was allowed and predicting no change gives 0.70. A change of insulator was 0.69 eV off for electrons, against 0.64, and 0.87 for holes, against 0.92. Without silica, both were about twice as far off as predicting no change. Against internal photoemission, the conduction edges of insulators other than silica lay 0.5 eV too low on silicon, on average, and 0.5 eV too high on germanium. Barriers for holes were 0.7 eV too high on average, and Al₂O₃'s and HfO₂'s on silicon 0.9 to 2.3 eV too high. Nine of the alloy channels weren't compared, SiGe among them. The channel's gap, which the barrier for electrons subtracts, is unchecked, as are the density, the permittivity and the bonds.", "properties": {}}, "known_limit": "Where our DFT code holds a lanthanide's 4f shell in the core, it uses pslibrary's PAW files with an added f projector. That projector was set by agreement with VASP, so a repeat in VASP isn't wholly independent.", "caveats": ["The learned potential treated Dy as Y. DFT has Dy with its 4f shell in the core, so the edges leave out any 4f levels.", "By our own rule, a cell is partly crystallised if its cations' strongest Bragg peak is over half a perfect crystal's. Glassy ones have 0.15 to 0.4 of it, and some lie between.", "The hybrid's gaps of these glasses can miss those of real films by about 2 eV either way. Silica's is 9.9 eV against a measured 8.9 (Afanas'ev and Stesmans, 2000)."], "quench_ps": 14.1, "partly_crystallised": false, "density_g_cm3": 6.483, "optical_permittivity_zz": 4.522, "gap_ev": {"r2scan": 3.455, "hse06": 4.377, "dielectric_dependent_pbe0": 4.887, "dielectric_dependent_pbe0_with_vibrations": 4.838}, "cations": {"Dy": {"anions_around": 6.571, "median_bond_angstrom": 2.293}, "Zr": {"anions_around": 6.143, "median_bond_angstrom": 2.116}}, "largest_force_left_ev_angstrom": 0.043, "structure_from_learned_potential": {"lattice_angstrom": [[11.003, 0.0, 0.0], [0.0, 11.003, 0.0], [0.0, 0.0, 11.003]], "sites_fractional": [["N", 0.2522, 0.077, 0.2521], ["Zr", 0.0676, 0.8701, 0.8786], ["O", 0.6445, 0.2663, 0.2609], ["O", 0.2035, 0.4718, 0.5563], ["Zr", 0.1067, 0.3221, 0.6016], ["Zr", 0.8205, 0.1281, 0.6167], ["N", 0.3763, 0.0443, 0.5883], ["N", 0.2146, 0.913, 0.777], ["O", 0.6942, 0.9723, 0.0333], ["O", 0.9565, 0.7544, 0.759], ["Dy", 0.6533, 0.0882, 0.8786], ["O", 0.7841, 0.678, 0.2286], ["Zr", 0.772, 0.8187, 0.0919], ["O", 0.2213, 0.9072, 0.4313], ["Zr", 0.3518, 0.9204, 0.2688], ["Dy", 0.8547, 0.2681, 0.283], ["Dy", 0.6733, 0.733, 0.3884], ["O", 0.1786, 0.873, 0.0424], ["Zr", 0.3596, 0.1214, 0.7597], ["N", 0.0209, 0.4027, 0.8895], ["Zr", 0.1097, 0.4063, 0.058], ["Dy", 0.1116, 0.6009, 0.7164], ["O", 0.7449, 0.6629, 0.5928], ["O", 0.7279, 0.9033, 0.2677], ["O", 0.7871, 0.523, 0.7984], ["O", 0.119, 0.6756, 0.9151], ["O", 0.517, 0.485, 0.1713], ["O", 0.3815, 0.538, 0.3728], ["Zr", 0.795, 0.4911, 0.5494], ["O", 0.8877, 0.4395, 0.4015], ["Dy", 0.2028, 0.4364, 0.3403], ["O", 0.2191, 0.2428, 0.7164], ["N", 0.2428, 0.5412, 0.1225], ["O", 0.3584, 0.3023, 0.2801], ["O", 0.4999, 0.7654, 0.2895], ["O", 0.8107, 0.1403, 0.4328], ["O", 0.6509, 0.5137, 0.4136], ["O", 0.8044, 0.4159, 0.1475], ["Zr", 0.0856, 0.774, 0.4056], ["Zr", 0.3323, 0.1558, 0.4044], ["Dy", 0.3607, 0.889, 0.9471], ["Dy", 0.6368, 0.3703, 0.0425], ["O", 0.8068, 0.9995, 0.7514], ["O", 0.1204, 0.2199, 0.0708], ["O", 0.4882, 0.2441, 0.79], ["Zr", 0.5322, 0.3935, 0.3343], ["O", 0.3994, 0.699, 0.0176], ["Zr", 0.554, 0.943, 0.6259], ["Zr", 0.8266, 0.8372, 0.643], ["O", 0.4716, 0.2928, 0.4872], ["O", 0.9697, 0.2181, 0.7004], ["O", 0.3065, 0.577, 0.7678], ["O", 0.0112, 0.0298, 0.9401], ["O", 0.7241, 0.6983, 0.9661], ["O", 0.04, 0.3808, 0.2329], ["Zr", 0.2765, 0.8813, 0.6042], ["Dy", 0.9069, 0.6246, 0.9222], ["O", 0.2827, 0.361, 0.9722], ["O", 0.1731, 0.7168, 0.5674], ["O", 0.0192, 0.8958, 0.2838], ["Dy", 0.3774, 0.5832, 0.5742], ["O", 0.5438, 0.1924, 0.0468], ["O", 0.6315, 0.1164, 0.6472], ["O", 0.9078, 0.7759, 0.4596], ["O", 0.5311, 0.4953, 0.9163], ["Dy", 0.3392, 0.1952, 0.0919], ["Zr", 0.8669, 0.3587, 0.7936], ["O", 0.4351, 0.7848, 0.596], ["O", 0.2847, 0.0954, 0.9273], ["O", 0.2563, 0.7559, 0.2462], ["O", 0.6513, 0.8241, 0.732], ["O", 0.0702, 0.6228, 0.304], ["Zr", 0.135, 0.6964, 0.1115], ["O", 0.5377, 0.496, 0.6528], ["Zr", 0.3563, 0.5267, 0.9364], ["O", 0.4865, 0.9841, 0.8123], ["Zr", 0.4059, 0.633, 0.2038], ["O", 0.8963, 0.0887, 0.2198], ["O", 0.1655, 0.2534, 0.4478], ["O", 0.4369, 0.9702, 0.1126], ["O", 0.996, 0.5674, 0.0879], ["Zr", 0.5676, 0.3109, 0.6422], ["Dy", 0.072, 0.0336, 0.1402], ["Zr", 0.9004, 0.5387, 0.2439], ["Dy", 0.1009, 0.1891, 0.8747], ["O", 0.9427, 0.8017, 0.0366], ["Dy", 0.6073, 0.065, 0.1962], ["O", 0.9281, 0.981, 0.5546], ["O", 0.6957, 0.9038, 0.5085], ["O", 0.4743, 0.0363, 0.3527], ["O", 0.7509, 0.2655, 0.8998], ["Dy", 0.6255, 0.632, 0.7892], ["O", 0.9723, 0.4651, 0.6382], ["Zr", 0.8678, 0.9697, 0.3715], ["N", 0.7534, 0.3268, 0.6264]]}, "structure_after_r2scan": {"lattice_angstrom": [[10.721, 0.198, -0.191], [0.198, 11.003, 0.221], [-0.191, 0.221, 11.169]], "sites_fractional": [["N", 0.245, 0.0769, 0.2558], ["Zr", 0.0335, 0.9062, 0.859], ["O", 0.6479, 0.2614, 0.2626], ["O", 0.2012, 0.4703, 0.5544], ["Zr", 0.0955, 0.3264, 0.5895], ["Zr", 0.8407, 0.1141, 0.6222], ["N", 0.3776, 0.0376, 0.5866], ["N", 0.2019, 0.9332, 0.7702], ["O", 0.6882, 0.9722, 0.035], ["O", 0.9667, 0.7361, 0.7568], ["Dy", 0.6311, 0.1046, 0.8912], ["O", 0.7817, 0.6816, 0.2257], ["Zr", 0.7702, 0.8133, 0.084], ["O", 0.2383, 0.8926, 0.4305], ["Zr", 0.3539, 0.9179, 0.2737], ["Dy", 0.8599, 0.2695, 0.2892], ["Dy", 0.6792, 0.7392, 0.3853], ["O", 0.1635, 0.881, 0.0265], ["Zr", 0.3452, 0.1136, 0.7505], ["N", 0.004, 0.4099, 0.8985], ["Zr", 0.1048, 0.4159, 0.0632], ["Dy", 0.1143, 0.5929, 0.7179], ["O", 0.7451, 0.6625, 0.5754], ["O", 0.7296, 0.9034, 0.2679], ["O", 0.7734, 0.525, 0.7932], ["O", 0.1409, 0.6383, 0.9215], ["O", 0.5143, 0.484, 0.1736], ["O", 0.3837, 0.5335, 0.3754], ["Zr", 0.7899, 0.4856, 0.5441], ["O", 0.9039, 0.4306, 0.4129], ["Dy", 0.203, 0.4374, 0.3403], ["O", 0.216, 0.2536, 0.7121], ["N", 0.2416, 0.5379, 0.1381], ["O", 0.3618, 0.2977, 0.2787], ["O", 0.4934, 0.7635, 0.2974], ["O", 0.8301, 0.1418, 0.4418], ["O", 0.6595, 0.5098, 0.401], ["O", 0.7992, 0.4226, 0.1557], ["Zr", 0.0966, 0.7689, 0.3958], ["Zr", 0.3313, 0.1522, 0.4015], ["Dy", 0.3507, 0.8997, 0.9523], ["Dy", 0.6335, 0.3786, 0.0457], ["O", 0.8765, 0.9689, 0.751], ["O", 0.1227, 0.2267, 0.0756], ["O", 0.4822, 0.2301, 0.7839], ["Zr", 0.5344, 0.3869, 0.335], ["O", 0.3817, 0.7059, 0.0269], ["Zr", 0.5631, 0.9403, 0.6353], ["Zr", 0.8434, 0.8208, 0.6278], ["O", 0.4772, 0.2865, 0.4881], ["O", 0.9729, 0.2181, 0.7068], ["O", 0.316, 0.5768, 0.7628], ["O", 0.0032, 0.0601, 0.9394], ["O", 0.7155, 0.6967, 0.9649], ["O", 0.0374, 0.381, 0.2317], ["Zr", 0.2755, 0.8771, 0.6112], ["Dy", 0.9022, 0.6206, 0.9143], ["O", 0.2744, 0.3688, 0.9718], ["O", 0.1769, 0.7152, 0.5707], ["O", 0.0186, 0.8942, 0.2754], ["Dy", 0.3727, 0.5839, 0.5706], ["O", 0.543, 0.1992, 0.0471], ["O", 0.6571, 0.0997, 0.6752], ["O", 0.9095, 0.7743, 0.4474], ["O", 0.5233, 0.5077, 0.9198], ["Dy", 0.3364, 0.194, 0.0967], ["Zr", 0.8554, 0.3589, 0.794], ["O", 0.4424, 0.776, 0.6253], ["O", 0.2882, 0.1036, 0.927], ["O", 0.2449, 0.762, 0.2404], ["O", 0.6784, 0.8224, 0.7316], ["O", 0.0727, 0.6111, 0.3191], ["Zr", 0.1334, 0.7036, 0.0944], ["O", 0.5423, 0.4903, 0.647], ["Zr", 0.341, 0.538, 0.9412], ["O", 0.485, 0.9768, 0.8142], ["Zr", 0.4006, 0.6303, 0.2075], ["O", 0.8871, 0.0935, 0.2186], ["O", 0.1656, 0.2549, 0.4454], ["O", 0.4312, 0.9783, 0.1164], ["O", 0.9874, 0.58, 0.0934], ["Zr", 0.5669, 0.3061, 0.6445], ["Dy", 0.0644, 0.04, 0.135], ["Zr", 0.9012, 0.5377, 0.2507], ["Dy", 0.1084, 0.213, 0.8792], ["O", 0.9405, 0.8044, 0.0107], ["Dy", 0.6109, 0.0652, 0.1986], ["O", 0.9485, 0.9673, 0.5459], ["O", 0.7002, 0.9119, 0.5098], ["O", 0.4787, 0.0347, 0.3516], ["O", 0.7377, 0.2738, 0.8996], ["Dy", 0.6067, 0.6365, 0.7831], ["O", 0.9683, 0.4655, 0.6448], ["Zr", 0.8723, 0.9696, 0.3698], ["N", 0.754, 0.3187, 0.6235]]}, "run_times": ["r²SCAN and HSE06 on the channel's crystal in our DFT code (8 atoms): 44 s on 16 vCPUs (Intel Xeon).", "melt, quench and vibrations of the glass with PET-MAD, 6 runs (95 atoms): 856 to 985 s each on 4 vCPUs (Intel Xeon).", "r²SCAN relaxation of the glass in our DFT code, 6 runs (95 atoms): 174 to 399 s each on 16 vCPUs (AMD EPYC, Intel Xeon).", "levels of the glass in our DFT code, once with HSE06 and twice with dielectric-dependent PBE0, 6 runs (95 atoms): 285 to 389 s each on 16 vCPUs (AMD EPYC, Intel Xeon).", "melt and quench of the insulator on the channel with PET-MAD, 10 runs (225 atoms): 520 to 1,247 s each on 16 vCPUs (AMD EPYC, Intel Xeon).", "r²SCAN relaxation of the stack in our DFT code, 10 runs (225 atoms): 283 to 446 s each on 16 vCPUs (AMD EPYC)."]}